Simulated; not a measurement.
{"formula": "HfRuI6", "space_group": "P-31m", "property": "relaxed structure and formation energy", "method": {"name": "r²SCAN+rVV10", "program": "our DFT code", "known_error": "On crystals of molecules or chains in our tests, it missed measured formation enthalpies by 0.07 eV per atom and volumes by 3% on average. Its competing phases and elements may have used any of our builds. Put on one zero, their energies agreed within 0.13 meV per atom in nine of ten, but about one magnetic run in fifty ended in another state."}, "notes": ["A learned potential took the relaxation's first steps, and DFT finished it. No distortion of lower symmetry was looked for, except any that an order of spins or orbitals brings, so the crystal may be unstable against one.", "The values with spin–orbit coupling rest on a further run, with no atom moved. All the others leave it out. In our tests on six compounds, our DFT code and VASP differed by 0.01 eV per atom on average in the coupling's effect on the formation energy.", "The hull is built from a list of measured and predicted phases of these elements, in the same method. Most of those were relaxed by a learned potential and then loosely by DFT, which in a few left the potential's cell as it was.", "In our tests the cohesive energies of 22 transition metals missed by 0.4 eV per atom on average, and a compound carries its elements' errors in proportion.", "The formation energy is relative to hcp Hf, hcp Ru and solid I₂.", "Our list of phases has no other structure of this formula, so none was compared.", "The gap of a halide in r²SCAN+rVV10 is typically 25 to 35% too narrow, by our tests."], "structure": {"cell": {"a": 7.142, "c": 6.456}, "sites": [["Hf", "1a", 0, 0, 0], ["Ru", "1b", 0, 0, 0.5], ["I", "6k", 0.3163, 0, 0.2629]], "relaxed_in": "r²SCAN+rVV10", "before_relaxation": {"source": "a guess, made by putting other elements into another crystal's structure, and relaxing or resizing it with learned potentials", "space_group": "P-31m", "cell": {"a": 7.467, "c": 6.391}, "sites": [["Hf", "1a", 0, 0, 0], ["Ru", "1b", 0, 0, 0.5], ["I", "6k", 0.3065, 0, 0.2614]]}}, "values": {"formation_energy_eV_per_atom": -0.689, "energy_above_hull_meV_per_atom": 0, "cohesive_energy_eV_per_atom": 3.45, "band_gap_eV": 1.43, "gap_is_direct": true, "least_direct_gap_eV": 1.43, "density_g_per_cm3": 6.06, "volume_Å3_per_atom": 35.65, "magnetic_order": "none", "formation_energy_with_spin_orbit_eV_per_atom": -0.673, "band_gap_with_spin_orbit_eV": 1.34, "least_direct_gap_with_spin_orbit_eV": 1.41, "dimensions_of_bonding": 1, "is_polar": false, "nearest_neighbours_Å": {"Ru–I": 2.73, "Hf–I": 2.83}, "neighbours": {"Hf": "6 I at 2.83 Å and 2 Ru at 3.23 Å [HfI₆ octahedron]", "Ru": "6 I at 2.73 Å and 2 Hf at 3.23 Å [RuI₆ octahedron]", "I": "1 Ru at 2.73 Å and 1 Hf at 2.83 Å (Ru–I–Hf 71°)"}, "lowest_mixture_of_other_formulas": [{"formula": "HfI4", "space_group": "C2/c", "share_of_atoms": 0.625, "formation_energy_eV_per_atom": -1.024, "structure_is_from": "the Materials Project"}, {"formula": "RuI3", "space_group": "R-3", "share_of_atoms": 0.333, "formation_energy_eV_per_atom": -0.144, "structure_is_from": "Alexandria"}, {"formula": "Ru", "share_of_atoms": 0.042}], "energy_above_that_mixture_meV_per_atom": -1}, "notes_on_the_results": {"notes": ["Through its 6 I, Hf shares faces with 2 Ru. Through its 6 I, Ru shares faces with 2 Hf.", "The strongest bonds, judged by their lengths, form chains, and the shortest contact between those is I–I at 4.03 Å.", "No moments survive from a start with parallel spins.", "The band gap is direct, at M."]}, "run_times": {"relaxation_and_ground_state": ["The learned potential PET-MAD, first guess at the structure, which DFT may not use (8 atoms): 13 s on 4 vCPUs (Intel Xeon).", "Our DFT code, r²SCAN+rVV10 single point, 2 runs (8 atoms): 9 s (3×3×3 k-mesh) and 21 s (4×4×4 k-mesh, spin-polarised) on 4 vCPUs (Intel Xeon).", "Our DFT code, r²SCAN+rVV10 relaxation (8 atoms, 4×4×4 k-mesh, 6 steps): 35 s on 4 vCPUs (Intel Xeon).", "Our DFT code, r²SCAN+rVV10 relaxation (8 atoms, 150 k-points, 2 steps): 5 s on 16 vCPUs (AMD EPYC).", "Our DFT code, r²SCAN+rVV10 single point with band energies, 2 runs (8 atoms, 4×4×4 k-mesh): 24 s (bands at 36 k-points) and 26 s (bands at 49 k-points) on 4 vCPUs (Intel Xeon).", "Our DFT code, r²SCAN+rVV10+SOC single point with band energies (8 atoms, 3×3×3 k-mesh, bands at 8 k-points): 9 s on 16 vCPUs (Intel Xeon).", "Together these used 12 vCPU-minutes."]}}